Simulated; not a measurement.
{"formula": "SbCl3", "space_group": "Pnma", "property": "Mössbauer parameters", "of": {"nucleus": "121Sb"}, "method": {"name": "r²SCAN+rVV10", "program": "dft", "known_error": "In our tests its isomer shifts missed 16 measured ones by 0.5 mm/s on average, and its quadrupole couplings missed 83 measured ones of various elements, three of them Sb's, by 10% in the median."}, "notes": ["The parameters are for atoms at rest. Velocities are for the γ ray of 37.13 keV. The coupling is eQVzz, for the ground level's tabulated quadrupole moment Q of −543 mb (Stone, IAEA, INDC(NDS)-0833, 2021).", "The isomer shift is against InSb, from the density at the nucleus by a straight line that is fitted to the measured shifts of 16 sites. In our tests that line put InSb itself at +0.47 mm/s, and not at zero. How well it ranks similar crystals hasn't been tested.", "Spin–orbit coupling is left out, which can move the gradients at and beside Sb. In our tests it moved some heavy elements' by next to nothing, and Bi's in Bi₂Se₃ by over half.", "The remaining notes are on the crystal's structure and ground state.", "In a crystal of molecules, the gap in r²SCAN+rVV10 was typically 35 to 45% narrower than by G₀W₀ in our tests."], "values": {"sites": {"Sb": {"isomer_shift_mm_per_s": -6.28, "quadrupole_coupling_mm_per_s": 10.83, "Vzz_1e21_V_per_m2": -24.7, "asymmetry": 0.23, "Vzz_axis": "at 54° to its shortest bond (to Cl)"}}}, "structure": {"cell": {"a": 7.929, "b": 9.096, "c": 6.262}, "sites": [["Sb", "4c", 0.0197, 0.25, 0.0205], ["Cl", "4c", 0.4377, 0.25, 0.8438], ["Cl", "8d", 0.1792, 0.5652, 0.8687]], "relaxed_in": "r²SCAN+rVV10", "starting_structure": "a calculated one from the Materials Project"}, "ground_state": {"method": "r²SCAN+rVV10", "program": "dft", "energy_above_hull_meV_per_atom": 0, "magnetic_order": "none"}, "notes_on_the_results": {"notes": ["By Löwdin's projections, Sb's valence shell holds 1.85 s and 2.04 p electrons, of which the p orbital along the axis of Vzz holds 0.84 electrons, and the two across it 0.60 each on average. These counts move charge from anions to cations, so they compare only between sites with like neighbours, and to about 0.03 electron. In our tests such counts followed large changes of a gradient, but not always those of about 10%. In a few test crystals an s electron was worth about −19 mm/s of shift, and a p electron +1."]}, "run_times": {"this_property": ["r²SCAN+rVV10 single point with electric field gradients (16 atoms, 80 k-points): 19 s on 4 vCPUs (AMD EPYC).", "r²SCAN+rVV10 single point (16 atoms, 80 k-points): 24 s on 4 vCPUs (AMD EPYC).", "Together these used 2.9 vCPU-minutes."]}}